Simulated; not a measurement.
{"formula": "Nb14WMn", "space_group": "P4/mmm", "property": "magnetic moments under pressure", "method": {"name": "r²SCAN, from cells of slightly less and more volume with the shape and atoms relaxed, at 0 K", "program": "dft", "known_error": "In our tests of r²SCAN on three strongly magnetic metals, the net moment's fall with pressure was within 12% of the measured one in two of them, but three times too small in YFe₂, and in 29 crystals whose d ln m/d ln V was 1 or more, another meta-GGA found no magnetic order in half, and typically differed by a factor of two in the rest."}, "notes": ["The values leave out spin–orbit coupling.", "The remaining notes are on the crystal's structure and ground state.", "r²SCAN can give a metal moments that are too large, or that the real one lacks, and can choose the wrong order."], "values": {"log_moment_slope_with_log_volume": 1.26, "hydrostatic_bulk_modulus_GPa": 171}, "structure": {"cell": {"a": 6.554, "c": 6.572}, "sites": [["Nb", "1a", 0, 0, 0], ["Nb", "1c", 0.5, 0.5, 0], ["Nb", "2e", 0, 0.5, 0.5], ["Nb", "2f", 0, 0.5, 0], ["Nb", "8r", 0.2469, 0.2469, 0.2519], ["W", "1b", 0, 0, 0.5], ["Mn", "1d", 0.5, 0.5, 0.5]], "relaxed_in": "r²SCAN", "starting_structure": "a calculated one from the Alexandria database"}, "ground_state": {"method": "r²SCAN", "program": "dft", "energy_above_hull_meV_per_atom": 17, "magnetic_order": "antiferromagnetic"}, "notes_on_the_results": {"notes": ["With 2% less and more volume (steps of 0.02 in ln V), and the shape and atoms relaxed, in the same magnetic order, the pressure changes by +3.54 and −3.29 GPa, which is a bulk modulus of 171 GPa. Each 1% of volume changes a by 0.33% and c by 0.34%.", "The integral of the spin density's size, which is 0.34 μB per atom, changes by −2.71% when squeezed and by +2.35% when stretched, so d ln m/d ln V is 1.26."]}, "run_times": {"this_property": ["r²SCAN relaxation in a fixed cell, 5 runs (32 atoms, 160 k-points, spin-polarised): from 2.1 min (1 step) to 3.4 min (3 steps) on 16 vCPUs (Intel Xeon), summing to 13 min."]}}